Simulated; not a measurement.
{"material": "HfO2 with Mg on 6.25% of the cation sites and Mo on 6.25% of the cation sites, stress-free", "series": ["Fluorite oxides with 2 Mg on cation sites and 2 Mo on cation sites, in a cell of 32 formula units, stress-free: the host changes", "HfO2 with n Mg on cation sites and n Mo on cation sites, in a cell of 32 formula units, stress-free: the number n changes", "HfO2 with 2 X on cation sites and 2 Mo on cation sites, in a cell of 32 formula units, stress-free: the element X changes"], "method": "Plane-wave PAW DFT in our DFT code, with static nuclei, in a neutral periodic cell of 32 formula units, Hf28Mg2Mo2O64. Structures were searched with the learned potential PET-MAD, which also proposed the steps, and relaxed on r²SCAN+rVV10's forces at the k-point (¼, ¼, ¼). Values in r²SCAN, PBEsol and LDA are each relaxed again in that functional, on its own lattice, and HSE06's are single points on the r²SCAN+rVV10 structures. Energies, gaps and charges are taken on four k-points that include Γ, after a search for lower electronic states, which also tries spin in the main method, and in the others if the gap is narrow. A gap is between the last filled and the first empty level there, a defect's included. The smooth cutoff is centred at 570 eV, or 510 eV in HSE06. The cell's edges are free and its angles held. The polar phase's long axis is a, its polar and spacer layers alternate along b, and its polar axis is c. Space groups are those of the pure oxides. The starting state was tested for a plateau by relaxing its atoms further, towards 0.001 eV/Å, and then its cell if they moved, and any fall of over 0.5 meV per formula unit was kept. The reversed states and any minimum on a route weren't tested so. The cations are in one fixed quasi-random arrangement. Coordinations are Hoppe's effective ones, with their weighted bond lengths. The dopants' and vacancies' sites aren't searched again in the reversed state, so it can differ in energy. Uniform reversal is a climbing elastic band on which the rows of anions along c are held in step, as is the ions' net shift along a and b. The atoms are otherwise free. A barrier is its top over the starting state. That top wasn't tested for a second unstable direction, so a lower way may lie beside it. The polarisation is half the charge that a reversal moves along c, by Berry phases. Those phases, and the images' and the reversed state's energies, are at (¼, ¼, ¼). The steepest slope is the field along c at which the band's own path would run downhill throughout. Nothing is relaxed in a field, so it only estimates the intrinsic coercive field. Real films switch by nuclei and moving walls, at lower fields. The free path holds no atoms, and its barrier depends on the cell's size. It was searched with PET-MAD, on which its way between the saddles rests. The other methods have only the saddle that is highest in the main one.", "known_errors": ["The checks against measurements give mean differences, for r²SCAN+rVV10 unless another method is named. Our marks were set beforehand. A value's is in brackets, and changes between compositions or stresses have to be within 50% of their size, with 80% going the right way.", "The polarisation by the tetragonal route, against spontaneous ones inferred from Y-doped HfO2 films: 12% off on 3 values (mark 20%). This met our marks.", "That polarisation, against √3 times the remanent one of (111) HfO2 films with Ce, Y or Zr: 2.1 times as large on 5 values (mark 20%); the changes are 46% off; 2 of 2 go the right way. This missed our marks. A remanent value counts only the part of a film that is polar and switches.", "The steepest slope of a uniform reversal's energy against its polarisation, on the route where it's least, against the coercive fields along c of (111) HfO2 films with Ce, Y or Zr: 7.7 times as large on 5 values (mark 50%). This missed our marks. Films switch by nuclei and moving walls.", "Barriers have no measured values. Other dopants weren't checked, nor the effects of vacancies or strain.", "VASP's r²SCAN+rVV10 differs by 4% on 22 barriers (of 74 meV per formula unit on average).", "In undoped crystals, on 24 barriers (of 106 meV per formula unit on average), the differences from the RPA are 5% for r²SCAN+rVV10, 7% for r²SCAN, 5% for PBEsol, 9% for LDA and 12% for HSE06.", "The free path is searched twice, the second time harder, and the lower sound one is kept. ", "Our DFT code warns that the Berry phases' mesh is coarse, but 2×2×4 k-points changed 15 polarisations by 0.3% at most.", "Another quasi-random arrangement of the dopants changed 48 uniform barriers by 11% on average, and 37 meV per formula unit at most."], "doubts": ["Some of these results are doubtful; see the notes after them."], "starting_state": {"r²SCAN+rVV10": {"a_b_c_A": [5.225, 4.995, 5.032], "volume_per_cation_site_A3": 32.84, "by_element": {"Mg": {"coordination": 6.1, "bond_A": 2.135, "bader_charge_e": 1.77}, "Hf": {"coordination": 6.6, "bond_A": 2.124, "bader_charge_e": 2.73}, "Mo": {"coordination": 6.1, "bond_A": 1.961, "bader_charge_e": 2.85}, "O": {"coordination": 3.3, "bond_A": 2.107, "bader_charge_e": -1.34}}, "mean_anion_shifts_from_fluorite_A": {"tetragonal_along_a": 0.359, "polar_along_c": 0.276, "antipolar_along_c": 0.284}}, "gap_eV": {"r²SCAN+rVV10": 2.13, "HSE06": 3.12}}, "uniform_reversal": {"by the tetragonal structure": {"motion": "The threefold oxygens go back through their fluorite sites, and the same layers end polar.", "barrier_meV_per_formula_unit": {"r²SCAN+rVV10": 53.4, "r²SCAN": 46.7, "PBEsol": 50.6, "LDA": 58.2, "HSE06": 39.4}, "polarisation_uC_per_cm2": {"r²SCAN+rVV10": 54.0, "r²SCAN": 51.1, "PBEsol": 54.1, "LDA": 57.1}, "steepest_slope_as_a_field_there_and_back_MV_per_cm": {"r²SCAN+rVV10": [13.5, 13.9], "r²SCAN": [11.5, 11.9], "PBEsol": [12.8, 13.7], "LDA": [16.1]}, "reversed_state's_energy_meV_per_formula_unit": {"r²SCAN+rVV10": -2.1, "r²SCAN": -1.6, "PBEsol": -2.0, "LDA": -2.3}, "r²SCAN+rVV10": {"tetragonal_minimum": "a distorted one, in which only 43% of the Hf and Zr that could have eight bonds keep them", "anions'_mean_travel_against_the_cations_A": 0.558, "effective_charge_of_an_anion_over_that_travel_e": -1.98, "images": {"charge_switched_uC_per_cm2": [0.0, 8.4, 19.3, 33.2, 41.3, 50.2, 57.4, 64.0, 71.7, 78.8, 90.6, 100.1, 108.0], "energy_meV_per_formula_unit": [0.0, 12.6, 41.1, 53.4, 48.2, 34.5, 27.8, 33.2, 44.4, 49.2, 35.7, 9.4, -2.1], "largest_force_left_eV_per_A": 0.07}}, "top": {"r²SCAN+rVV10": {"a_b_c_A": [5.227, 5.036, 5.05], "volume_per_cation_site_A3": 33.23, "by_element": {"Mg": {"coordination": 5.3, "bond_A": 2.088, "bader_charge_e": 1.77}, "Hf": {"coordination": 6.3, "bond_A": 2.116, "bader_charge_e": 2.73}, "Mo": {"coordination": 4.5, "bond_A": 1.86, "bader_charge_e": 2.85}, "O": {"coordination": 3.0, "bond_A": 2.088, "bader_charge_e": -1.34}}, "mean_anion_shifts_from_fluorite_A": {"tetragonal_along_a": 0.329, "polar_along_c": 0.101, "antipolar_along_c": 0.103}}, "gap_eV": {"r²SCAN+rVV10": 2.45, "HSE06": 3.47}}}, "with the layers changing roles": {"motion": "The spacer layers turn polar as the polar ones turn into spacers. Halfway is the Pbcn structure, or the tetragonal one where the antipolar shift vanishes.", "barrier_meV_per_formula_unit": {"r²SCAN+rVV10": 66.7, "PBEsol": 65.2, "LDA": 107.0, "HSE06": 29.7}, "HSE06_along_the_band": {"about": "The r²SCAN+rVV10 top is image 8, where the start is 0. HSE06 was run on each inner image whose r²SCAN+rVV10 energy over the start is positive and exceeds 80% of HSE06's at that top, and its highest counts as its top. Its own path wasn't relaxed.", "energy_by_image_meV_per_formula_unit": {"2": 15.5, "3": 21.9, "4": 17.1, "5": -8.3, "6": -27.0, "7": -3.6, "8": 25.3, "9": 29.7, "10": 21.9}}, "another_way": "In r²SCAN+rVV10 this band keeps an antipolar shift halfway, as the Pbcn structure does. A second band to the same state, begun by the tetragonal structure, has a barrier of 63.6 meV per formula unit. So this route's other values aren't for the lowest way to that state.", "polarisation_uC_per_cm2": {"r²SCAN+rVV10": 53.7, "r²SCAN": 50.8, "PBEsol": 53.9, "LDA": 56.9}, "steepest_slope_as_a_field_there_and_back_MV_per_cm": {"r²SCAN+rVV10": [14.6, 11.9], "r²SCAN": [20.9, 16.1], "PBEsol": [15.9, 11.7], "LDA": [17.1]}, "reversed_state's_energy_meV_per_formula_unit": {"r²SCAN+rVV10": 4.2, "r²SCAN": 4.5, "PBEsol": 3.6, "LDA": 3.8}, "antipolar_shift_near_halfway_A": {"r²SCAN+rVV10": 0.4, "r²SCAN": 0.4, "PBEsol": 0.4, "LDA": 0.38}, "r²SCAN+rVV10": {"anions'_mean_travel_against_the_cations_A": 0.555, "effective_charge_of_an_anion_over_that_travel_e": -1.98, "images": {"charge_switched_uC_per_cm2": [0.0, 10.3, 30.6, 37.9, 48.0, 53.7, 58.3, 68.5, 76.6, 86.2, 97.2, 107.4], "energy_meV_per_formula_unit": [0.0, 11.7, 37.7, 56.2, 61.3, 50.7, 41.0, 53.8, 66.8, 61.1, 42.1, 16.2, 4.2], "largest_force_left_eV_per_A": 0.08}}, "top": {"r²SCAN+rVV10": {"a_b_c_A": [5.478, 4.98, 5.091], "volume_per_cation_site_A3": 34.72, "by_element": {"Mg": {"coordination": 5.8, "bond_A": 2.117, "bader_charge_e": 1.77}, "Hf": {"coordination": 5.7, "bond_A": 2.082, "bader_charge_e": 2.73}, "Mo": {"coordination": 5.2, "bond_A": 1.892, "bader_charge_e": 2.89}, "O": {"coordination": 2.8, "bond_A": 2.063, "bader_charge_e": -1.34}}, "mean_anion_shifts_from_fluorite_A": {"tetragonal_along_a": 0.474, "polar_along_c": -0.088, "antipolar_along_c": 0.301}}, "gap_eV": {"r²SCAN+rVV10": 2.47, "HSE06": 3.46}}}, "across the cation planes": {"motion": "The threefold oxygens go on through a plane of cations, by the Pbcm structure. That moves charge the opposite way to the other two routes.", "barrier_meV_per_formula_unit": {"r²SCAN+rVV10": 143.6, "r²SCAN": 156.2, "PBEsol": 145.3, "LDA": 142.5, "HSE06": 170.1}, "polarisation_uC_per_cm2": {"r²SCAN+rVV10": 69.0, "r²SCAN": 71.1, "PBEsol": 68.9, "LDA": 68.1}, "steepest_slope_as_a_field_there_and_back_MV_per_cm": {"r²SCAN+rVV10": [16.6, 15.6], "r²SCAN": [17.5, 16.3], "PBEsol": [17.1, 16.1], "LDA": [17.4, 16.4]}, "reversed_state's_energy_meV_per_formula_unit": {"r²SCAN+rVV10": 3.4, "r²SCAN": 3.9, "PBEsol": 3.3, "LDA": 2.8}, "r²SCAN+rVV10": {"anions'_mean_travel_against_the_cations_A": 0.704, "effective_charge_of_an_anion_over_that_travel_e": -2.01, "images": {"charge_switched_uC_per_cm2": [0.0, 8.4, 19.3, 33.1, 49.9, 69.0, 86.8, 103.7, 117.9, 129.3, 138.0], "energy_meV_per_formula_unit": [0.0, 9.7, 41.6, 87.0, 126.8, 143.7, 127.9, 89.3, 45.8, 13.4, 3.4], "largest_force_left_eV_per_A": 0.07}}, "top": {"r²SCAN+rVV10": {"a_b_c_A": [5.233, 4.947, 4.958], "volume_per_cation_site_A3": 32.09, "by_element": {"Mg": {"coordination": 5.6, "bond_A": 2.108, "bader_charge_e": 1.77}, "Hf": {"coordination": 6.3, "bond_A": 2.117, "bader_charge_e": 2.72}, "Mo": {"coordination": 5.6, "bond_A": 1.916, "bader_charge_e": 2.84}, "O": {"coordination": 3.0, "bond_A": 2.085, "bader_charge_e": -1.33}}, "mean_anion_shifts_from_fluorite_A": {"tetragonal_along_a": 0.365, "polar_along_c": 0.618, "antipolar_along_c": 0.618}}, "gap_eV": {"r²SCAN+rVV10": 2.14, "HSE06": 3.11}}}}, "easiest_uniform_route": {"r²SCAN+rVV10": "by the tetragonal structure", "PBEsol": "by the tetragonal structure", "LDA": "by the tetragonal structure", "HSE06": "with the layers changing roles", "note": "r²SCAN+rVV10 counts the second band with the layers changing roles. The other methods have only the first bands."}, "lowest_free_path_found": {"search": "PET-MAD relaxed 14 paths, towards 3 reversed states. The one that was kept, by its r²SCAN+rVV10 top, began as the route by the tetragonal structure, taken as a moving front. It has 2 high summits in PET-MAD, of which r²SCAN+rVV10 refined 2. No path began from the second, lower band with the layers changing roles, which might have led to a lower one.", "barrier_meV_per_formula_unit": {"r²SCAN+rVV10": 42.1, "r²SCAN": 35.1, "PBEsol": 38.8, "LDA": 44.0, "HSE06": 26.7}, "r²SCAN+rVV10": {"barrier_eV_per_cell": 1.35, "barrier_over_the_lowest_uniform_one": 0.79, "rows_of_oxygen_at_the_top": {"under a fifth of the way": 3, "on their way": 5, "over four fifths of the way": 0}}, "top": {"r²SCAN+rVV10": {"a_b_c_A": [5.236, 5.033, 5.054], "volume_per_cation_site_A3": 33.3, "by_element": {"Mg": {"coordination": 5.3, "bond_A": 2.094, "bader_charge_e": 1.77}, "Hf": {"coordination": 6.3, "bond_A": 2.117, "bader_charge_e": 2.73}, "Mo": {"coordination": 4.9, "bond_A": 1.873, "bader_charge_e": 2.86}, "O": {"coordination": 3.0, "bond_A": 2.09, "bader_charge_e": -1.34}}, "mean_anion_shifts_from_fluorite_A": {"tetragonal_along_a": 0.339, "polar_along_c": 0.094, "antipolar_along_c": 0.119}}, "gap_eV": {"r²SCAN+rVV10": 2.46, "HSE06": 3.47}}}, "changes": {"from": "HfO2, stress-free", "the barrier to uniform reversal by the tetragonal structure, in meV per formula unit": {"r²SCAN+rVV10": -32.2, "r²SCAN": -37.9, "PBEsol": -29.2, "LDA": -20.7, "HSE06": -40.8, "methods_agree_on_the_sign": "yes"}, "the barrier to uniform reversal with the layers changing roles, in meV per formula unit": {"r²SCAN+rVV10": -26.1, "PBEsol": -25.1, "LDA": -27.6, "HSE06": -22.3, "methods_agree_on_the_sign": "yes"}, "the barrier to uniform reversal across the cation planes, in meV per formula unit": {"r²SCAN+rVV10": -24.1, "r²SCAN": -25.8, "PBEsol": -25.2, "LDA": -23.7, "HSE06": -30.0, "methods_agree_on_the_sign": "yes"}, "the barrier on the lowest free path found, in meV per formula unit": {"methods_agree_on_the_sign": "yes", "note": "The two paths lead to different reversed states, by different routes, which the methods can rank differently."}, "the polarisation that reverses by the tetragonal structure, in μC/cm²": {"r²SCAN+rVV10": 0.1, "r²SCAN": -1.1, "PBEsol": -0.3, "LDA": 0.2, "methods_agree_on_the_sign": "too close to tell"}, "the polarisation that reverses across the cation planes, in μC/cm²": {"r²SCAN+rVV10": 0.8, "r²SCAN": 1.8, "PBEsol": 1.2, "LDA": 0.7, "methods_agree_on_the_sign": "yes"}}, "r²SCAN+rVV10_structure_at_the_top_by_the_tetragonal_structure": {"cell_A": [[10.453, 0.0, 0.0], [0.0, 10.073, 0.0], [0.0, 0.0, 10.099]], "fractional_positions": {"Mg": "0.0050 0.0103 0.0154; 0.5326 0.4882 0.5227", "Hf": "0.0092 0.0128 0.5071; 0.9864 0.2474 0.2530; 0.0063 0.2393 0.7648; 0.9961 0.5012 0.0069; 0.0022 0.5040 0.5074; 0.9894 0.7665 0.2599; 0.9914 0.7606 0.7726; 0.2434 0.0110 0.2459; 0.2445 0.9927 0.7570; 0.2584 0.2351 0.0020; 0.2576 0.2525 0.5188; 0.2320 0.5012 0.7606; 0.2652 0.7479 0.0029; 0.2428 0.7553 0.4978; 0.5051 0.0071 0.0186; 0.4974 0.9946 0.5046; 0.4913 0.2591 0.2843; 0.4907 0.2442 0.7614; 0.5104 0.5069 0.0119; 0.5110 0.7378 0.2679; 0.7347 0.0125 0.2597; 0.7501 0.0042 0.7748; 0.7555 0.2452 0.0050; 0.7543 0.2404 0.5207; 0.7424 0.4949 0.2691; 0.7580 0.4927 0.7576; 0.7661 0.7558 0.0151; 0.7598 0.7420 0.5136", "Mo": "0.2310 0.5121 0.2614; 0.4935 0.7314 0.7515", "O": "0.1460 0.1553 0.1498; 0.0986 0.1575 0.3990; 0.1492 0.1236 0.6423; 0.1151 0.1250 0.8927; 0.0776 0.4077 0.1657; 0.1693 0.4068 0.3981; 0.0974 0.3735 0.6369; 0.1535 0.3780 0.9042; 0.1623 0.6321 0.1385; 0.0954 0.6398 0.3792; 0.1573 0.6208 0.6221; 0.0986 0.6214 0.8819; 0.0933 0.8944 0.1531; 0.1571 0.9019 0.3979; 0.0882 0.8790 0.6422; 0.1621 0.8623 0.8819; 0.3943 0.1418 0.1409; 0.3476 0.1106 0.3926; 0.3981 0.1127 0.6379; 0.3587 0.0987 0.8899; 0.3216 0.3865 0.1809; 0.4142 0.3510 0.4416; 0.3337 0.3491 0.6890; 0.4194 0.3444 0.9349; 0.4069 0.6400 0.1298; 0.3344 0.6111 0.3713; 0.4117 0.6136 0.6448; 0.3527 0.6014 0.8876; 0.3406 0.8985 0.1127; 0.4021 0.8521 0.3917; 0.3391 0.8561 0.6413; 0.4203 0.8445 0.8827; 0.6399 0.1377 0.1305; 0.5950 0.1193 0.3809; 0.6486 0.1032 0.6276; 0.6087 0.1400 0.8835; 0.5720 0.4015 0.1713; 0.6598 0.3644 0.3981; 0.6095 0.3649 0.6635; 0.6650 0.4086 0.9193; 0.6564 0.6330 0.1363; 0.6060 0.6210 0.3927; 0.6536 0.6262 0.6477; 0.5915 0.6536 0.8839; 0.5807 0.8965 0.1715; 0.6558 0.8823 0.4168; 0.5740 0.8644 0.6683; 0.6637 0.9056 0.9288; 0.8851 0.1210 0.1358; 0.8514 0.1179 0.3894; 0.9000 0.1169 0.6404; 0.8587 0.1318 0.8799; 0.8372 0.3750 0.1366; 0.9068 0.3728 0.3877; 0.8540 0.3690 0.6350; 0.9061 0.3736 0.8827; 0.9108 0.6355 0.1275; 0.8514 0.6186 0.3849; 0.9060 0.6200 0.6380; 0.8476 0.6249 0.8847; 0.8285 0.8607 0.1762; 0.9117 0.8607 0.4218; 0.8271 0.8545 0.6715; 0.9090 0.8724 0.9137"}}, "notes_on_the_results": {"doubts": ["On the free path HSE06 has only a point at the r²SCAN+rVV10 top, and is much lower there. Its own top may lie elsewhere on that path and be higher.", "The free path's top lies at 0.69 eV a cell in PET-MAD and 1.35 in r²SCAN+rVV10, where an atom has moved 0.19 Å from the path. So the search is a poor guide here, and it wasn't tested that this saddle still joins the two states."]}, "run_times": ["tighter r²SCAN+rVV10 relaxations of the phases in our DFT code, 14 runs (96 atoms): 73 to 145 s each on 8 vCPUs (AMD EPYC 9755, Intel Xeon 6975P-C).", "one route's r²SCAN+rVV10 relaxations and elastic bands in our DFT code, with starts and steps from PET-MAD, 5 runs (96 atoms): 707 to 1,545 s each on 8 vCPUs (AMD EPYC 9755, Intel Xeon 6975P-C).", "a search for paths with PET-MAD, and its r²SCAN+rVV10 saddles in our DFT code, 2 runs (96 atoms): 1,024 to 2,141 s each on 16 vCPUs (AMD EPYC 9755, Intel Xeon 6975P-C).", "r²SCAN+rVV10 single points in our DFT code, with a search for lower electronic states and Bader charges (96 atoms): 2,801 s on 8 vCPUs (AMD EPYC 9755).", "the phases, bands and saddle relaxed again in r²SCAN, in our DFT code, with steps from PET-MAD (96 atoms): 2,854 s on 8 vCPUs (AMD EPYC 9755).", "tighter r²SCAN relaxations of the phases in our DFT code (96 atoms): 358 s on 8 vCPUs (AMD EPYC 9755).", "r²SCAN single points in our DFT code, with a search for lower electronic states (96 atoms): 902 s on 8 vCPUs (AMD EPYC 9755).", "the phases, bands and saddle relaxed again in PBEsol, in our DFT code, with steps from PET-MAD (96 atoms): 2,121 s on 8 vCPUs (AMD EPYC 9755).", "tighter PBEsol relaxations of the phases in our DFT code (96 atoms): 292 s on 8 vCPUs (AMD EPYC 9755).", "PBEsol single points in our DFT code, with a search for lower electronic states (96 atoms): 271 s on 8 vCPUs (AMD EPYC 9755).", "the phases, bands and saddle relaxed again in LDA, in our DFT code, with steps from PET-MAD (96 atoms): 2,330 s on 8 vCPUs (AMD EPYC 9755).", "tighter LDA relaxations of the phases in our DFT code (96 atoms): 257 s on 8 vCPUs (AMD EPYC 9755).", "LDA single points in our DFT code, with a search for lower electronic states (96 atoms): 260 s on 8 vCPUs (AMD EPYC 9755).", "HSE06 single points in our DFT code, with a search for lower electronic states, 2 runs (96 atoms): 81 to 94 s each on one H100.", "r²SCAN+rVV10 single points in our DFT code, with a search for lower electronic states and Berry phases (96 atoms): 2,727 s on 8 vCPUs (AMD EPYC 9755).", "r²SCAN single points in our DFT code, with a search for lower electronic states and Berry phases (96 atoms): 3,437 s on 8 vCPUs (AMD EPYC 9755).", "PBEsol single points in our DFT code, with a search for lower electronic states and Berry phases (96 atoms): 982 s on 8 vCPUs (AMD EPYC 9755).", "LDA single points in our DFT code, with a search for lower electronic states and Berry phases (96 atoms): 680 s on 8 vCPUs (AMD EPYC 9755).", "r²SCAN+rVV10 single points in our DFT code, with a search for lower electronic states, 3 runs (96 atoms): 212 to 369 s each on 8 vCPUs (AMD EPYC 9755)."]}